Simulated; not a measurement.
{"formula": "Ba4HfO6", "space_group": "R-3c", "property": "spin–orbit splittings at the band edges", "method": {"name": "r²SCAN with spin–orbit coupling", "program": "dft", "known_error": "In our tests on 11 semiconductors with no atom heavier than tellurium, r²SCAN's split-off energies were typically 5% under the measured ones (in Carrier and Wei, arXiv:cond-mat/0403409), while its gaps are usually too narrow, and its spin splittings have had only one test against measurement (Sakano et al., arXiv:1205.3005)."}, "notes": ["The bands, and so the gap, were made self-consistent with spin–orbit coupling, with no atom moved.", "The crystal has an inversion, which with time reversal keeps every level twofold, so no band's spins are split.", "The remaining notes are on the crystal's structure and ground state.", "The gap in r²SCAN is typically 20 to 30% too narrow, by our tests."], "caution": "Some of these results are doubtful; see the notes after them.", "values": {"r²SCAN_gap_without_the_coupling_eV": 3.52, "r²SCAN_gap_with_the_coupling_eV": 3.51, "valence_top_at": "Γ", "conduction_bottom_at": "Γ", "valence_spin_splitting_meV": 0, "valence_spin_splitting_coefficient_α_eV_Å": 0, "conduction_spin_splitting_meV": 0, "conduction_spin_splitting_coefficient_α_eV_Å": 0}, "structure": {"cell": {"a": 10.391, "c": 12.909}, "sites": [["Ba", "6a", 0, 0, 0.25], ["Ba", "18e", 0.3612, 0, 0.25], ["Hf", "6b", 0, 0, 0], ["O", "36f", 0.0229, 0.1762, 0.4043]], "relaxed_in": "r²SCAN", "starting_structure": "a calculated one from the Alexandria database"}, "ground_state": {"method": "r²SCAN", "program": "dft", "energy_above_hull_meV_per_atom": 58, "magnetic_order": "none"}, "notes_on_the_results": {"notes": ["Without the coupling, the valence edge at Γ has three levels within 186 meV. With it, the second pair of levels there lies 139 meV lower than the first, and the third 235 meV lower. The closest fit to one threefold level has a split-off energy of 115 meV. That doesn't count as a value, since without the coupling another level lies only 201 meV beyond them, and may be among those pairs.", "Without the coupling, the conduction edge isn't a threefold level that lies clear of the other bands, so it gets no split-off energy."]}, "run_times": {"this_property": ["r²SCAN+SOC single point with band energies (22 atoms, 3×3×3 k-mesh, with a search for the band edges over many further k-points): 17 s on 16 vCPUs (AMD EPYC)."]}}